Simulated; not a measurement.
{"step": "Ti(N(CH3)2)2(NH)Cl2* → Ti(N(CH3)2)2(NH)Cl* + Cl*", "face": "TiN(100)", "about": "Part of a network of reactions for the thermal atomic layer deposition of TiN on itself. The slab was cut from the crystal at rev-vdW-DF2's lattice (a = 4.230 Å), and is 6.4 Å thick, with its lowest 50% of atoms held and N and Ti outermost. In rev-vdW-DF2 it had the lowest surface energy of 6 endings with the film's own formula, of 6 low-index faces that aren't polar, each in its smallest cell. In rev-vdW-DF2's tests of this slab with Cl, CO and an adatom, a finer k-mesh than the energies' moved an energy of adsorption by up to 0.03 eV (1.4%), a wider cell (where the site was the same) by 0.010 eV (0.5%), and more held layers by 0.12 eV (6.2%), where the percentages are of those energies' mean size. Its low work function can bring the program's warning of density in the vacuum, but 7.5 Å more vacuum moved the energies of NH₃, NH₂ and Br by under 0.001 eV (0.1% of their binding). Vibrations are taken on a rigid slab, so by the reduced mass the stretch of a bond to one of its N, other than H's, can be a quarter or more too low.", "method": "Plane-wave PAW DFT in our DFT code. rev-vdW-DF2 made the structures and vibrations, from starts that learned potentials proposed, and r²SCAN+rVV10, optB88-vdW and RPBE are single points on those structures. optB88-vdW is close kin to rev-vdW-DF2, so their agreement shows little, and RPBE has no dispersion, so it binds large fragments too weakly. A star marks what is adsorbed. Each fragment is alone in its cell on a clean face, where a film that grows is crowded and rough. Energies are electronic, with no zero-point energy unless they say so. The slab is Ti60N60, with its lowest 60 atoms held, in a cell of 1.34 nm² by 25 Å, with a dipole correction. Its k-mesh is 2×2 shifted for structures and 2×2 shifted for energies, which are extrapolated from a Gaussian smearing of 0.2 eV. Each energy had a search for lower electronic states. rev-vdW-DF2's also tested for a magnet, and the other methods have spin only where it found one. Wavenumbers are with the slab held still, so by the reduced mass the stretch of a bond to one of its atoms is too low, by up to about half where that atom is much the lighter. Reactants and products are each at their lowest found, and apart, from runs that aren't among those timed here. Atoms count as bonded within 1.22 times the sum of their covalent radii plus 0.1 Å, and hollows of different stacking aren't told apart.", "search": "The learned potential PET-MAD began 18 scans and 40 guesses with the bonds half made, and refined the lowest, which it also tried at 24 other places. Another learned potential climbed from 32 copies of the lowest tops. DFT tried 2 of the lowest paths, and a lower one may exist. Moves between sites and conformers are taken to be faster than the step. One calculator jumped between all these structures, which is the likely cause of any warning on its trajectory's energy.", "known_errors": ["Against 15 barriers of small molecules on Ru, Rh, Ir and NiAl, derived from measurements (three are those of functionals that match molecular beams, one of them RPBE), the mean absolute error was 0.41 eV (46% of the mean size) in rev-vdW-DF2, 0.50 (55%) in r²SCAN+rVV10, 0.35 (39%) in optB88-vdW and 0.16 (18%) in RPBE. On average rev-vdW-DF2 put the 7 from the gas 0.56 eV (77%) too low, the 5 splittings on the surface 0.29 eV (31%) too low and the 3 recombinations 0.28 eV (22%) too high. In rev-vdW-DF2, 29 differences between them of over 0.2 eV (0.87 on average) were 58% off, and 86% had the right sign. So rev-vdW-DF2 missed our pass mark (0.2 eV and 25%, with differences under 50% off and 85% right in sign). RPBE met it. Trends between faces are barely tested. No measured case had a halogen, a precursor or a large ligand, or was on Mo or a silicide.", "In all 26 whole reactions that were checked against tabulated enthalpies (of metal halides, carbonyls and RuO₄), all four methods put the way from the gaseous precursor to the film too far uphill, by a mean 1.6 to 1.9 eV a molecule (47% to 57% of the mean size). Their spread doesn't show this error, and how it's shared among the steps is unknown.", "A random 162 steps were searched again on PET-MAD alone, about three times as hard and from another seed. In rev-vdW-DF2 its top was over 0.1 eV lower (about 14% of a typical barrier) in 24, and that much higher in 11. Only 10 of the lower ones were converged saddles that lead to the products, and those were at most 0.5 eV lower.", "As a test of the program alone, VASP made r²SCAN+rVV10 single points on the same structures for 1099 steps of smaller fragments without spin. Its barriers differed from our DFT code's by a mean 0.004 eV (0.6% of their mean size), and by at most 0.03."], "outcome": "The top is a saddle that was converged on DFT's forces, with a negative curvature along its mode. DFT relaxations from its two sides gave the structures before and after it. Those could stop at 0.05 eV/Å, so either may be a shelf and no true minimum.", "top_above_the_reactants_eV": {"rev-vdW-DF2": 0.57, "r²SCAN+rVV10": 0.63, "optB88-vdW": 0.56, "RPBE": 0.45, "range": "0.18 eV, 33% of their mean size (0.07 eV without RPBE)"}, "reaction_energy_eV": {"rev-vdW-DF2": -0.22, "r²SCAN+rVV10": -0.24, "optB88-vdW": -0.23, "RPBE": -0.28, "range": "0.06 eV, 25% of their mean size (0.02 eV without RPBE)", "signs": "agree"}, "rates": {"about": "By transition-state theory, at kT/h over the highest in free energy of the top and the two sides, with no tunnelling, diffusion or count of equivalent paths. Where two fragments meet, a constant is per site, and is to be multiplied by both coverages. The adsorbate's atoms vibrate harmonically on a rigid slab, with imaginary modes and those under 50 cm⁻¹ raised to that, which understates the entropy of what is loosely bound.", "°C": [200, 300, 400], "forward": {"rev-vdW-DF2_zero_point_change_to_the_top_eV": -0.02, "rev-vdW-DF2_prefactor_over_the_top_at_300_°C_per_s": "7.9e+12", "log10_rate_constant_per_s": {"rev-vdW-DF2": [7.0, 8.1, 8.8], "r²SCAN+rVV10": [6.4, 7.6, 8.4], "optB88-vdW": [7.1, 8.2, 8.9], "RPBE": [8.3, 9.1, 9.7], "range": [1.9, 1.5, 1.3], "range_without_RPBE": [0.7, 0.6, 0.5]}}, "backward": {"rev-vdW-DF2_zero_point_change_to_the_top_eV": -0.01, "rev-vdW-DF2_prefactor_over_the_top_at_300_°C_per_s": "6.0e+12", "log10_rate_constant_per_s": {"rev-vdW-DF2": [4.5, 6.0, 7.0], "r²SCAN+rVV10": [3.6, 5.3, 6.4], "optB88-vdW": [4.5, 5.9, 7.0], "RPBE": [5.1, 6.4, 7.4], "range": [1.5, 1.1, 1.0], "range_without_RPBE": [0.9, 0.7, 0.6]}}}, "in_rev-vdW-DF2": {"apart": {"Ti(N(CH3)2)2(NH)Cl2*": "Ti to 1 N and 4 Ti; N to 1 Ti (×3); Cl to 1 Ti", "Ti(N(CH3)2)2(NH)Cl*": "Ti to 1 N and 4 Ti; N to 1 Ti (×3); Cl to 1 Ti", "Cl*": "Cl to 1 Ti"}, "along_the_path": {"before": {"eV_against_the_top_on_the_structures_mesh": -0.58, "parting_Ti1–Cl20_Å": 2.59, "bonded": "Ti to 1 N and 4 Ti; N to 1 Ti (×3); Cl to 1 Ti"}, "top": {"eV_against_the_top_on_the_structures_mesh": 0.0, "parting_Ti1–Cl20_Å": 3.89, "bonded": "Ti to 1 N and 4 Ti; N to 1 Ti (×3); Cl to 2 Ti"}, "after": {"eV_against_the_top_on_the_structures_mesh": -0.35, "parting_Ti1–Cl20_Å": 5.27, "bonded": "Ti to 1 N and 3 Ti; N to 1 Ti (×3); Cl to 1 Ti"}}, "at_the_top": {"bonds_to_the_slab_Å": {"Ti1–N(s)": [2.1], "Ti1–Ti(s)": [2.88, 3.05, 3.12, 3.36], "N6–Ti(s)": [2.17], "N15–Ti(s)": [2.15], "Cl20–Ti(s)": [2.65, 2.82], "N22–Ti(s)": [1.99]}, "own_bonds_Å": {"Ti1–N6": 2.18, "C2–N6": 1.47, "N6–C7": 1.47, "Ti1–N15": 2.2, "C11–N15": 1.47, "N15–C16": 1.47, "Ti1–Cl21": 2.3, "Ti1–N22": 1.83}, "bader_charge_e": -1.43, "bader_charges_e": {"Ti1": 1.88, "C2": 0.3, "N6": -1.15, "C7": 0.32, "C11": 0.31, "N15": -1.15, "C16": 0.28, "Cl20": -0.69, "Cl21": -0.63, "N22": -1.24}, "work_function_eV": {"clean": 3.18, "with_it": 4.42}, "d_band_centre_of_the_bonded_atoms_when_clean_eV": 0.79, "largest_move_of_a_slab_atom_Å": 0.22, "wavenumbers_cm-1": "56i 54 80 96 103 131 146 165 172 186 192 200 203 217 250 255 264 265 273 292 306 318 328 375 418 442 459 480 496 509 613 707 902 909 1011 1016 1056 1059 1087 1094 1103 1106 1194 1195 1359 1369 1389 1397 1411 1415 1430 1434 1437 1440 1446 1449 2743 2778 2824 2849 2917 2923 2923 2935 3008 3010 3047 3052 3406", "structure_Å": "Ti1 0.00 0.00 2.23; C2 -2.87 0.92 2.87; H3 -3.70 1.64 2.75; H4 -2.71 0.78 3.95; H5 -3.16 -0.05 2.44; N6 -1.65 1.42 2.22; C7 -1.33 2.72 2.84; H8 -2.10 3.48 2.58; H9 -1.32 2.62 3.94; H10 -0.35 3.08 2.52; C11 1.82 -2.42 2.71; H12 2.73 -3.02 2.44; H13 0.92 -2.92 2.35; H14 1.79 -2.40 3.82; N15 1.93 -1.06 2.17; C16 3.14 -0.49 2.79; H17 4.02 -1.14 2.57; H18 3.33 0.53 2.44; H19 3.02 -0.44 3.89; Cl20 2.72 2.78 2.27; Cl21 0.28 0.33 4.48; N22 -1.02 -1.50 2.05; H23 -1.41 -2.09 2.80; Ti(s) -1.75 1.40 0.05; Ti(s) 1.24 2.14 -0.05; Ti(s) -1.05 -1.58 0.06; Ti(s) 1.92 -0.87 0.03; N(s) 0.09 0.27 0.15; Ti(s) 4.04 2.82 -0.03"}}, "notes": ["Whatever has over nine atoms other than H is in a wider cell than the rest. Each energy is taken against its own cell's clean slab."], "run_times": ["a search for a fragment's poses with the learned potential PET-MAD (143 atoms): 1,881 s on 16 vCPUs (Intel Xeon).", "a search for a step's saddles with the learned potential PET-MAD (143 atoms): 1,361 s on 16 vCPUs (AMD EPYC).", "rev-vdW-DF2 search for a saddle and its ends in our DFT code, with the learned potential PET-MAD choosing the steps (143 atoms): 2,249 s on 16 vCPUs (Intel Xeon).", "rev-vdW-DF2 relaxation of a slab in our DFT code (120 atoms): 53 s on 16 vCPUs (AMD EPYC).", "rev-vdW-DF2 single point on a slab in our DFT code, with a search for lower electronic states, 3 runs (120 to 143 atoms): 85 to 949 s each on 16 vCPUs (AMD EPYC, Intel Xeon).", "r²SCAN+rVV10 single point on a slab in our DFT code, with a search for lower electronic states, 2 runs (120 to 143 atoms): 297 to 456 s each on 16 vCPUs (Intel Xeon).", "optB88-vdW single point on a slab in our DFT code, with a search for lower electronic states, 2 runs (120 to 143 atoms): 63 to 73 s each on 16 vCPUs (AMD EPYC).", "RPBE single point on a slab in our DFT code, with a search for lower electronic states, 2 runs (120 to 143 atoms): 45 to 73 s each on 16 vCPUs (Intel Xeon).", "searches for saddles and their ends with a learned potential, and not DFT (143 atoms): 21 s on one shared H100.", "rev-vdW-DF2 force constants of an adsorbate by finite differences in our DFT code, 4 runs (143 atoms): 1,216 to 4,130 s each on 16 vCPUs (Intel Xeon)."]}